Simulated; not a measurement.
{"formula": "MgPdZnIn", "space_group": "Pmmm", "property": "relaxed structure and formation energy", "method": {"name": "r²SCAN", "program": "dft", "known_error": "On alloys and other crystals with few anions or none in our tests, it missed measured formation enthalpies by 0.05 eV per atom and volumes by 1.5% on average. Its competing phases and elements may have used any of our builds. Put on one zero, their energies agreed within 0.13 meV per atom in nine of ten, but about one magnetic run in fifty ended in another state."}, "notes": ["A learned potential took the relaxation's first steps, and DFT finished it. No distortion of lower symmetry was looked for, except any that an order of spins or orbitals brings, so the crystal may be unstable against one.", "The hull is built from a list of measured and predicted phases of these elements, in the same method. Most of those were relaxed by a learned potential and then loosely by DFT, which in a few left the potential's cell as it was.", "In our tests the cohesive energies of 22 transition metals missed by 0.4 eV per atom on average, and a compound carries its elements' errors in proportion.", "The states at the Fermi level are averaged over about 0.1 eV.", "Our list of phases has no other structure of this formula, so none was compared."], "structure": {"cell": {"a": 3.701, "b": 4.269, "c": 4.334}, "sites": [["Mg", "1a", 0, 0, 0], ["Pd", "1f", 0.5, 0.5, 0], ["Zn", "1d", 0.5, 0, 0.5], ["In", "1g", 0, 0.5, 0.5]], "relaxed_in": "r²SCAN", "before_relaxation": {"source": "a calculated one from the Alexandria database", "space_group": "Pmmm", "cell": {"a": 3.731, "b": 4.314, "c": 4.385}, "sites": [["Mg", "1a", 0, 0, 0], ["Pd", "1f", 0.5, 0.5, 0], ["Zn", "1d", 0.5, 0, 0.5], ["In", "1g", 0, 0.5, 0.5]]}}, "values": {"formation_energy_eV_per_atom": -0.353, "energy_above_hull_meV_per_atom": 115, "cohesive_energy_eV_per_atom": 2.77, "band_gap_eV": 0.0, "states_at_fermi_level_per_eV_per_atom": 0.29, "unenhanced_sommerfeld_coefficient_mJ_per_K2_per_mol_of_atoms": 0.68, "density_g_per_cm3": 7.54, "volume_Å3_per_atom": 17.12, "magnetic_order": "none", "dimensions_of_bonding": 3, "is_polar": false, "nearest_neighbours_Å": {"Mg–Pd": 2.82, "Zn–In": 2.82}, "neighbours": {"Mg": "4 Pd at 2.82 Å, 4 Zn at 2.85 Å and 4 In at 3.04 Å [cuboctahedron]", "Pd": "4 Mg at 2.82 Å, 4 In at 2.85 Å and 4 Zn at 3.04 Å [cuboctahedron]", "Zn": "4 In at 2.82 Å, 4 Mg at 2.85 Å and 4 Pd at 3.04 Å [cuboctahedron]", "In": "4 Zn at 2.82 Å, 4 Pd at 2.85 Å and 4 Mg at 3.04 Å [cuboctahedron]"}, "shortest_distances_of_other_pairs_Å": {"Mg–Mg": 3.7, "Pd–Pd": 3.7, "Zn–Zn": 3.7, "In–In": 3.7}, "lowest_mixture_of_other_formulas": [{"formula": "Mg2PdZn3", "space_group": "R-3m", "share_of_atoms": 0.5, "formation_energy_eV_per_atom": -0.409, "structure_is_from": "Alexandria"}, {"formula": "MgPd2In2", "space_group": "P-3m1", "share_of_atoms": 0.252, "formation_energy_eV_per_atom": -0.617, "structure_is_from": "Alexandria"}, {"formula": "Pd3In7", "space_group": "Im-3m", "share_of_atoms": 0.175, "formation_energy_eV_per_atom": -0.458, "structure_is_from": "the Materials Project"}, {"formula": "Mg5Pd2In4", "space_group": "Pbam", "share_of_atoms": 0.072, "formation_energy_eV_per_atom": -0.38, "structure_is_from": "Alexandria"}], "energy_above_that_mixture_meV_per_atom": 115}, "notes_on_the_results": {"notes": ["The formation energy is relative to hcp Mg, fcc Pd (ferromagnetic in r²SCAN, unlike the real metal; the moments lower that metal by about 10 meV per Pd atom), hcp Zn and tetragonal In.", "No lower state came from starting with parallel spins."]}, "run_times": {"relaxation_and_ground_state": ["The learned potential PET-MAD, first guess at the structure, which DFT may not use (4 atoms): 10 s on 4 vCPUs (Intel Xeon).", "r²SCAN single point, 4 runs (4 atoms): from 7 s (448 k-points, light settings) to 10 s (448 k-points, spin-polarised, light settings) on 4 vCPUs (Intel Xeon), summing to 37 s.", "r²SCAN relaxation (4 atoms, 504 k-points, 5 steps): 21 s on 4 vCPUs (Intel Xeon).", "r²SCAN relaxation (4 atoms, 2,904 k-points, 7 steps): 13 s on 16 vCPUs (AMD EPYC).", "r²SCAN single point with band energies (4 atoms, 672 k-points, bands at 498 k-points): 14 s on 4 vCPUs (Intel Xeon).", "Together these used 8.9 vCPU-minutes."]}}